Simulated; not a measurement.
{"formula": "YPdCu4", "space_group": "F-43m", "property": "electric field gradients and quadrupole couplings", "method": {"name": "r²SCAN", "program": "dft", "known_error": "In our tests on 74 crystals, 83 quadrupole couplings of various elements lay typically 10% from the measured ones, and within 25% four times in five, though small ones can be far off."}, "notes": ["The gradients are for atoms at rest. Vzz is the tensor's principal value of largest size. A coupling is the size of eQVzz/h, for the isotope's tabulated quadrupole moment Q (Stone, IAEA, INDC(NDS)-0833, 2021)."], "caution": "The crystal's structure or ground state is in some doubt; see the notes after the results.", "structure": {"cell": {"a": 7.014}, "sites": [["Y", "4a", 0, 0, 0], ["Pd", "4c", 0.25, 0.25, 0.25], ["Cu", "16e", 0.6239, 0.6239, 0.6239]], "relaxed_in": "r²SCAN", "starting_structure": "a calculated one, made by putting other elements into a structure from the Materials Project or the Crystallography Open Database and relaxing it with the learned potential PET-OMat"}, "values": {"sites": {"Y": {"Vzz_1e21_V_per_m2": 0.0}, "Pd": {"Vzz_1e21_V_per_m2": 0.0}, "Cu": {"Vzz_1e21_V_per_m2": -3.01, "asymmetry": 0.0, "Vzz_axis": "along ⟨111⟩", "isotope": "63Cu", "quadrupole_coupling_size_MHz": 16.0, "highest_NQR_line_MHz": 8.02}}}, "ground_state": {"method": "r²SCAN", "program": "dft", "energy_above_hull_meV_per_atom": 0, "magnetic_order": "none"}, "notes_on_the_results": {"notes": ["Among the atoms of Cu, Vzz lies along 4 different directions.", "By Löwdin's projections, Cu's d orbitals hold 9.75 electrons, and dxy + dx²−y² − (dxz + dyz)/2 − dz² is +0.01, with z along the axis of Vzz. These counts move charge from anions to cations, so they compare only between sites with like neighbours, and to about 0.03 electron. A positive imbalance makes Vzz more positive, but uneven p orbitals, which aren't counted, often outweigh it.", "The remaining notes are on the crystal's structure and ground state.", "Learned potentials relaxed some other structures of this formula and put them higher, and DFT didn't calculate them, so one may still be lower."]}, "run_times": {"this_property": ["r²SCAN single point with electric field gradients, 2 runs (6 atoms): 15 s (13×13×13 k-mesh) and 27 s (17×17×17 k-mesh) on 4 vCPUs (AMD EPYC).", "r²SCAN single point (6 atoms, 1,024 k-points): 10 s on 4 vCPUs (AMD EPYC).", "Together these used 3.5 vCPU-minutes."]}}